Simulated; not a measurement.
{"formula": "NiFe2O4", "space_group": "Imma", "property": "the elastic constants, and the bulk, shear and Young's moduli, in HSE06+D3", "method": {"name": "small strains in HSE06, starting from the crystal as relaxed in HSE06+D3", "program": "dft", "run_in": "HSE06+D3", "as_run": ["The DFT code strained the relaxed crystal in HSE06+D3. Its stresses aren't corrected for its coarse k-mesh, since we make no such correction for a magnetic insulator."], "by_quantity": ["elastic constant C₁₁, elastic constant C₁₂, elastic constant C₁₃, elastic constant C₃₃, elastic constant C₄₄, elastic constant C₆₆: HSE06+D3; in the model cell's axes, which needn't be the real crystal's"], "in_general": "The crystal is relaxed in HSE06, with D3 dispersion if its ground state is in HSE06+D3 or has layers, chains or molecules, and strained slightly along each independent direction, in its magnetic order. Each cell's atoms are relaxed on a coarse k-mesh, and r²SCAN's change of stress on a fine one corrects for that, except in magnetic, correlated or nearly gapless insulators. The moduli are Hill's means at 0 K. The DFT code relaxes the crystal and each strained cell's atoms, and gives the stresses. Our own scripts combine them and fit the constants.", "caveats": ["The real crystal is a cubic inverse spinel, with Ni and Fe mixed on the octahedral sites. This is an ordered model of it, in Imma, whose a and b axes lie at 45° to the cube's."]}, "notes": ["The DFT code strained the relaxed crystal in HSE06+D3. Its stresses aren't corrected for its coarse k-mesh, since we make no such correction for a magnetic insulator."], "caution": "Some of these results are doubtful; see the notes after them.", "values": {"bulk_modulus_in_HSE06+D3_in_GPa": 213, "shear_modulus_in_HSE06+D3_in_GPa": 79, "Young's_modulus_in_HSE06+D3_in_GPa": 210}, "structure": {"cell": {"a": 5.883, "b": 5.861, "c": 8.255}, "sites": [["Ni", "4a", 0, 0, 0], ["Fe", "4c", 0.25, 0.25, 0.25], ["Fe", "4e", 0, 0.25, 0.6211], ["O", "8h", 0, 0.0145, 0.2488], ["O", "8i", 0.2416, 0.25, 0.0094]], "relaxed_in": "HSE06+D3", "starting_structure": "a calculated one from the Materials Project"}, "notes_on_the_results": {"notes": ["Elastic constants in GPa (atoms relaxed under strains of about 1%, x along a and y in the plane of a and b): C₁₁ = 337, C₁₂ = 140, C₁₃ = 163, C₂₂ = 324, C₂₃ = 179, C₃₃ = 289, C₄₄ = 88.8, C₅₅ = 93.1, C₆₆ = 63.3.", "A polycrystal, by Hill's mean: bulk modulus 213 GPa, shear modulus 78.6 GPa, Young's modulus 210 GPa, Poisson's ratio 0.34."], "on_the_method": {"caveats": ["D3's coefficients change steeply with this crystal's size, which may have given it a false cell, energy, modulus or magnetic order."]}}, "run_times": {"this_calculation": ["HSE06+D3 relaxation in a fixed cell for the elastic constants, 7 runs (14 atoms, 4×4×4 k-mesh, spin-polarised): from 5.0 min (3 steps) to 13 min (7 steps) on 16 vCPUs, summing to 55 min."]}}